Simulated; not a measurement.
{"formula": "Mg2Si", "space_group": "Fm-3m", "property": "vacancy", "of": {"defect": "Si vacancy", "charge": 0}, "method": {"name": "r²SCAN supercell, relaxed in a fixed cell", "program": "dft", "known_error": "In 25 pure metals the vacancy's energy was 0.3 eV from the measured one on average and up to 1.1 eV off, and five vacancies other than O's in compounds with a gap were 0.2 to 1.1 eV too low; no alloy or metallic compound was checked, and of magnetic compounds only two oxides, whose O vacancies were 0.3 and 0.9 eV too high."}, "notes": ["It is in a supercell of 60 atoms that repeats every 11.9 Å.", "In the compound the chemical potential of Si is at most its element's, and wherever it is lower, the vacancy costs less by as much.", "This functional tends to spread electrons that may really be localised, with a distortion and a deep level, and no starting structure was made to localise one.", "Only the neutral defect was calculated, though in a crystal with a gap a charged one may cost less."], "caution": "Some of these results are doubtful; see the notes after them.", "values": {"formation_energy_with_its_atom_put_in_its_element_eV": 2.56, "the_same_with_no_atom_moved_eV": 2.65, "element_as": "Si (space group Fd-3m)", "change_of_net_moment_muB": 0.0}, "structure": {"cell": {"a": 6.338}, "sites": [["Mg", "8c", 0.25, 0.25, 0.25], ["Si", "4a", 0, 0, 0]], "relaxed_in": "r²SCAN", "starting_structure": "a measured one from the Crystallography Open Database"}, "ground_state": {"method": "r²SCAN", "program": "dft", "energy_above_hull_meV_per_atom": 0, "magnetic_order": "none"}, "notes_on_the_results": {"notes": ["Relaxing moves the nearest atoms: 8 Mg by under 0.01 Å on average.", "The crystal's gap in r²SCAN is 0.44 eV, and the vacancy leaves 2.0 electrons in the conduction band or near it. Electrons or holes crowd the band of so small a cell, and an estimate of that, 0.54 eV, has been taken off the energy. Even so, the vacancy's energy can lie 0.5 eV from a lone one's.", "A learned potential (PET-OMat) gave DFT its first guess, and found no other low minimum by pushing the atoms around this vacancy.", "The remaining notes are on the crystal's structure and ground state.", "In r²SCAN, a gap as narrow as this crystal's is often half the real one, or less."]}, "run_times": {"this_property": ["The learned potential PET-OMat, relaxations of a supercell with a vacancy (59 atoms, 1 defect position): 47 s on 16 vCPUs (AMD EPYC).", "r²SCAN relaxation in a fixed cell, 3 runs (2×2×2 k-mesh): from 52 s (60 atoms, 4 steps) to 3.0 min (59 atoms, spin-polarised, 4 steps) on 16 vCPUs (Intel Xeon), summing to 5.1 min.", "r²SCAN single point, 3 runs (59 atoms): from 26 s (32 k-points) to 66 s (2×2×2 k-mesh, spin-polarised) on 16 vCPUs, summing to 2.3 min.", "r²SCAN single point, 3 runs: from 2 s (3 atoms, 160 k-points) to 23 s (59 atoms, 2×2×2 k-mesh) on 4 vCPUs, summing to 28 s.", "Together these used 2.2 vCPU-hours.", "Its runs, timed or not, include those on the perfect crystal, but not any shared ones behind its element's energy."]}}